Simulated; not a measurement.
{"formula": "AlAs", "space_group": "F-43m", "property": "relaxed structure and ground state", "method": {"name": "AM05", "program": "VASP 6.6.1", "in_general": "The crystal is relaxed with density functional theory in VASP, a plane-wave PAW code, using AM05, a GGA functional, with spin. DFT starts from a learned potential's guess (PET-MAD or PET-OMat) where that lies near the starting structure, and from the starting structure too where the guess goes far. A few collinear magnetic orders are tried wherever a moment survives, and the relaxation keeps the starting symmetry unless such an order lowers it. All this is at 0 K, for perfectly ordered crystals, without zero-point energy, spin–orbit coupling, a Hubbard U or long-range dispersion forces. VASP gives the energies, forces and stresses, and our own optimiser moves the atoms and the cell, with the stress corrected for the finite cutoff."}, "structure": {"cell": {"a": 5.682}, "sites": [["Al", "4a", 0, 0, 0], ["As", "4c", 0.25, 0.25, 0.25]], "relaxed_in": "AM05", "starting_structure": "a measured one from the Crystallography Open Database", "before_relaxation": {"space_group": "F-43m", "cell": {"a": 5.661}, "sites": [["Al", "4a", 0, 0, 0], ["As", "4c", 0.25, 0.25, 0.25]]}}, "values": {"volume_Å3_per_atom": 22.93, "density_g_per_cm3": 3.69, "formation_energy_eV_per_atom": -0.409, "band_gap_eV": 1.42, "least_direct_gap_eV": 1.95, "magnetic_order": "none"}, "measured": ["Measured at an unlisted temperature: a = 5.661 Å (Leszczynski et al., Crystal Research and Technology 27, 97, 1992; COD 1540257). The relaxed volume is 1.1% larger."], "notes_on_the_results": {"notes": ["Relaxed AlAs: space group F-43m, 2 atoms in the primitive cell, 22.93 Å³ per atom, 3.69 g/cm³", "Neighbours: Al has 4 As at 2.46 Å [AlAs₄ tetrahedron]. As has 4 Al at 2.46 Å.", "Formation energy: −0.409 eV per atom, from fcc Al (space group Fm-3m) and grey As (space group R-3m).", "Magnetism: no moments survive from a start with parallel spins.", "Band gap (AM05): 1.42 eV, indirect, from Γ to X. The least direct gap is 1.95 eV, at Γ."]}, "run_times": {"this_calculation": ["VASP, AM05 single point, 2 runs (2 atoms): 7 s (5×5×5 k-mesh, spin-polarised, light settings) and 9 s (432 k-points) on 16 vCPUs (AMD EPYC).", "The learned potential PET-OMat, finite-difference Hessian to precondition DFT's relaxation (2 atoms): 10 s on 4 vCPUs (AMD EPYC).", "VASP, AM05 relaxation (2 atoms, 5×5×5 k-mesh, 3 steps): 11 s on 16 vCPUs (AMD EPYC).", "VASP, AM05 single point with band energies (2 atoms, 6×6×6 k-mesh, bands at 85 k-points): 14 s on 16 vCPUs (AMD EPYC).", "Together these used 12 vCPU-minutes."]}}